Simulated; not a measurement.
{"formula": "SrMnSi4O10", "space_group": "P4/ncc", "property": "electric field gradients and quadrupole couplings", "method": {"name": "r²SCAN+U (U = 1.7 eV on Mn)", "program": "dft", "known_error": "In our tests on 74 crystals, none a known magnet or with a U, 83 quadrupole couplings lay typically 10% from the measured ones, but small ones can be far off, and in four salts with nearly degenerate d orbitals Fe's Mössbauer splittings were mostly 1.6 to 3 times too large."}, "notes": ["The gradients are for atoms at rest. Vzz is the tensor's principal value of largest size. A coupling is the size of eQVzz/h, for the isotope's tabulated quadrupole moment Q (Stone, IAEA, INDC(NDS)-0833, 2021). A site's number counts its element's sites in the structure's order.", "The gradients are those of the magnetic state, whose order, uneven filling of the orbitals or slight distortion can give a site a gradient or an asymmetry that the structure's symmetry forbids. Where it makes a site's atoms differ, the largest is given. An NQR line leaves out the hyperfine field of that order, which would split it.", "The remaining notes are on the crystal's structure and ground state.", "In our tests on oxides of divalent Mn or Ni, the gap in r²SCAN with a U was mostly too narrow, by up to 1.8 eV.", "r²SCAN+U can choose the wrong magnetic order, or give one to a crystal that really has none."], "caution": "The crystal's structure or ground state is in some doubt; see the notes after the results.", "structure": {"origin_choice": 2, "cell": {"a": 7.552, "c": 15.528}, "sites": [["Sr", "4b", 0.75, 0.25, 0], ["Mn", "4c", 0.25, 0.25, 0.0817], ["Si", "16g", 0.0092, 0.0764, 0.3496], ["O", "8f", 0.5382, 0.4618, 0.25], ["O", "16g", 0.0053, 0.2098, 0.868], ["O", "16g", -0.0052, 0.6297, 0.415]], "relaxed_in": "r²SCAN+U (U = 1.7 eV on Mn)", "starting_structure": "a guess, made by putting other elements into a known structure and scaling its cell"}, "values": {"sites": {"Sr": {"Vzz_1e21_V_per_m2": 0.9, "asymmetry": 0.0, "isotope": "87Sr", "quadrupole_coupling_size_MHz": 6.62, "highest_NQR_line_MHz": 1.1}, "Mn": {"Vzz_1e21_V_per_m2": 18.6, "asymmetry": 0.0, "Vzz_axis": "along c", "isotope": "55Mn", "quadrupole_coupling_size_MHz": 149, "highest_NQR_line_MHz": 44.6}, "Si": {"Vzz_1e21_V_per_m2": -3.21, "asymmetry": 0.28}, "O1": {"Vzz_1e21_V_per_m2": 9.73, "asymmetry": 0.08, "isotope": "17O", "quadrupole_coupling_size_MHz": 6.02, "highest_NQR_line_MHz": 1.8}, "O2": {"Vzz_1e21_V_per_m2": 8.71, "asymmetry": 0.27, "isotope": "17O", "quadrupole_coupling_size_MHz": 5.39, "highest_NQR_line_MHz": 1.6}, "O3": {"Vzz_1e21_V_per_m2": 5.03, "asymmetry": 0.44, "isotope": "17O", "quadrupole_coupling_size_MHz": 3.11, "highest_NQR_line_MHz": 0.901}}}, "ground_state": {"method": "r²SCAN+U", "program": "dft", "energy_above_hull_meV_per_atom": 27, "magnetic_order": "antiferromagnetic", "kind_of_order_is_decided_in_this_method": false}, "notes_on_the_results": {"notes": ["By Löwdin's projections, Mn's d orbitals hold 5.18 electrons, and dxy + dx²−y² − (dxz + dyz)/2 − dz² is +0.13, with z along the axis of Vzz. These counts move charge from anions to cations, so they compare only between sites with like neighbours, and to about 0.03 electron. A positive imbalance makes Vzz more positive, but uneven p orbitals, which aren't counted, often outweigh it.", "The remaining notes are on the crystal's structure and ground state.", "The magnetic order is undecided, since the lowest states are too close to rank with confidence.", "The gap depends on the order: in r²SCAN+U and on the same k-points, another state, with a net moment of 5.0 μB per formula unit, has a gap that is 0.13 eV narrower."]}, "run_times": {"this_property": ["r²SCAN+U single point with electric field gradients (64 atoms, 75 k-points, spin-polarised): 2.3 min on 16 vCPUs (Intel Xeon).", "r²SCAN+U single point (64 atoms, 75 k-points, spin-polarised): 2.9 min on 16 vCPUs (AMD EPYC).", "Together these used 82 vCPU-minutes."]}}